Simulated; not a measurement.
{"formula": "Ca2Ir2Zn3In", "space_group": "Cm", "property": "orbital make-up of the electronic states", "method": {"name": "r²SCAN, with Löwdin's projections of the states", "program": "our DFT code", "known_error": "In our tests on 61 crystals, our DFT code and VASP agreed within 0.05 eV on a centre and 1 point on a share nine times in ten, but another choice of orbitals often changes a share by 10 to 60% of itself, and typically moves a centre by 0.1 eV, or by 0.3 for an early metal's d and 0.7 for a metal's p."}, "notes": ["Our DFT code projects the states on free atoms' orbitals, made orthogonal by Löwdin's method, and our own script averages over energy, so counts and shares are approximate.", "A shell's centre is the mean energy of the middle 80% of its filled states, over all its element's atoms, and its marks are the means around their 10% and 90% points. Its count includes its share of the bonds, so a formally empty shell has one too.", "In our tests against measurement (in arXiv:1505.05245 and arXiv:2007.11150), r²SCAN put the d states of Zn and Cd 1.6 to 3.2 eV too high.", "Energies are from the Fermi level, and states are counted down to −12 eV, or −17 for Zn 3d, In 5s and In 5p. A shell may have gaps between its marks, so its centre is a mean and needn't be a level. Weight in a distant band can pull a mark far out, and the centre too.", "Densities of states are of both spins, and are converged to about 5%, except beside narrow peaks and in dips. Those at the Fermi level are averaged over about 0.1 eV, so beside a steep edge they take in its tail.", "The rest of the states lies in shells that aren't named, such as most elements' outer s, or in no orbital, as between the atoms. Most metals' empty p shells aren't projected on, so their neighbours' counts and shares take in part of that weight.", "The empty d shell of Ca is projected on for the shares, and not for the counts.", "The d shell of Ca is wide enough to take in part of the neighbours' states, so its weight at the Fermi level can be too high.", "These states are calculated without spin–orbit coupling, which would split In 5p and Ir 5d."], "values": {"filled_shells": {"Ir 5d": {"electrons_per_atom": 8.7, "centre_eV": -2.25, "lower_mark_eV": -4.2, "upper_mark_eV": -1.1}, "Zn 3d": {"electrons_per_atom": 10.0, "centre_eV": -7.21, "lower_mark_eV": -7.5, "upper_mark_eV": -6.9}, "In 5s": {"electrons_per_atom": 1.5, "centre_eV": -5.88, "lower_mark_eV": -8.2, "upper_mark_eV": -1.7}, "In 5p": {"electrons_per_atom": 2.6, "centre_eV": -2.96, "lower_mark_eV": -6.0, "upper_mark_eV": -0.5}}, "states_at_the_fermi_level_per_eV_per_atom": 0.39, "mean_states_per_eV_per_atom_in_ranges_from_the_fermi_level": {"−1.5 to 0 eV": 0.49, "−0.3 to 0 eV": 0.42, "0 to 0.3 eV": 0.49, "0 to 1.5 eV": 0.48}, "shares_at_the_fermi_level_percent": {"Ir 5d": 27, "Ca 3d": 18, "In 5p": 15, "In 5s": 2, "Zn 3d": 1, "the rest": 37}, "states_at_the_fermi_level_per_eV_per_atom_of_its_element": {"Ca 3d": 0.28, "Ir 5d": 0.41, "Zn 3d": 0.011, "In 5s": 0.071, "In 5p": 0.46}}, "structure": {"cell": {"a": 10.383, "b": 4.198, "c": 7.286, "beta": 90.26}, "sites": [["Ca", "2a", 0, 0, 0], ["Ca", "2a", 0.1309, 0, 0.5205], ["Ir", "2a", 0.2786, 0, 0.0107], ["Ir", "2a", 0.8442, 0, 0.5271], ["Zn", "2a", 0.4013, 0, 0.7121], ["Zn", "2a", 0.7207, 0, 0.8292], ["Zn", "2a", 0.7189, 0, 0.2073], ["In", "2a", 0.4231, 0, 0.3194]], "relaxed_in": "r²SCAN", "starting_structure": "a calculated one from the Open Quantum Materials Database"}, "ground_state": {"method": "r²SCAN", "program": "our DFT code", "energy_above_hull_meV_per_atom": 68, "magnetic_order": "none"}, "notes_on_the_results": {"notes": ["Within 1.5 eV of the Fermi level the density of states, per eV and atom and averaged over about 0.1 eV, is highest (0.88) at the lower end of that range. Within 1.5 eV of the Fermi level it is lowest (0.36) at −0.65 eV."]}, "run_times": {"this_property": ["Our DFT code, r²SCAN single point with density of states, 2 runs (8 atoms, 405 k-points, 2,601-point k-mesh for the density of states): 67 to 74 s each on 16 vCPUs (AMD EPYC).", "Of these, the runs added for the analysis of the shells (methods run: r²SCAN) used 20 vCPU-minutes.", "Of these, the runs added for the analysis of the Fermi level (methods run: r²SCAN) used 18 vCPU-minutes.", "A calculation may also rest on runs that weren't added for it."]}}